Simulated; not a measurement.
{"series": "Rh in the voids of amorphous Ta–N", "what_changes": "the share of N", "about": "These values are gathered from the members' own records, and the series may have further members that aren't given here. A pair of members is compared in the methods that have both. The methods disagree on it if two put it in opposite orders, each by more than any stated margin, and it's otherwise too close to tell if one is within that margin. Signs are counted likewise. A percentage is null where the mean size is within the margin. Agreement between methods doesn't show that they're right.", "quantities": [{"quantity": "the mean solution energy of an extra atom that was put into a void, against its element, in eV", "methods_and_checks": ["Plane-wave PAW DFT, on paths that a learned potential proposed, in cells of 100 to 120 atoms that learned potentials quenched. The other methods are single points on them, and PBEsol's and RPBE's are scaled to their own volumes. This missed its check. It rests on three loose measurements of Cu's activation energy, with a mark of 25% on average. The last probably includes the energy of solution, and our mean top over the element is 58% under it. We found no value that we could use for amorphous Ta–N, Ta–Si–N, Ti–Si–N, W–N or a carbide. In 32 scored cases in metallic glasses the same barrier was on average 53% off, and too low in all. So these single hops' barriers and rates shouldn't be taken for those of long-range diffusion. No solution energy was checked. Sites differ, so in nitrides and carbides a case's mean solution energy has a standard error of about 0.24 eV (34% of its typical size), and its mean barrier one of 0.23 eV (18%). In other hosts those are 0.16 eV (26%) and 0.18 eV (16%)."], "members": [{"member": "amorphous Ta₄N", "note": "In 1 of 6 places it took a host atom's site.", "r²SCAN": -1.47, "PBEsol": -1.38, "RPBE": -1.34}, {"member": "amorphous Ta₂N", "note": "In 1 of 6 places it took a host atom's site. Its record has doubts on 2 of 6 places.", "PBEsol": -0.89, "RPBE": -0.71}, {"member": "amorphous TaN", "note": "Its record has doubts on 1 of 6 places.", "r²SCAN": 0.09, "PBEsol": -0.03, "RPBE": 0.21}, {"member": "amorphous Ta₄N₅", "note": "Its record has doubts on 2 of 6 places.", "r²SCAN": 0.31, "PBEsol": 0.17, "RPBE": 0.44}]}, {"quantity": "the mean barrier of the lowest single hop that was found from where it came to rest, in eV", "methods_and_checks": ["Plane-wave PAW DFT, on paths that a learned potential proposed, in cells of 100 to 120 atoms that learned potentials quenched. The other methods are single points on them, and PBEsol's and RPBE's are scaled to their own volumes. This missed its check. It rests on three loose measurements of Cu's activation energy, with a mark of 25% on average. The last probably includes the energy of solution, and our mean top over the element is 58% under it. We found no value that we could use for amorphous Ta–N, Ta–Si–N, Ti–Si–N, W–N or a carbide. In 32 scored cases in metallic glasses the same barrier was on average 53% off, and too low in all. So these single hops' barriers and rates shouldn't be taken for those of long-range diffusion. No solution energy was checked. Sites differ, so in nitrides and carbides a case's mean solution energy has a standard error of about 0.24 eV (34% of its typical size), and its mean barrier one of 0.23 eV (18%). In other hosts those are 0.16 eV (26%) and 0.18 eV (16%)."], "members": [{"member": "amorphous Ta₄N", "note": "In 1 of 6 places it took a host atom's site.", "PBEsol": 2.54, "RPBE": 2.46}, {"member": "amorphous Ta₂N", "note": "In 1 of 6 places it took a host atom's site. Its record has doubts on 2 of 6 places.", "r²SCAN": 1.68, "PBEsol": 1.67, "RPBE": 1.56}, {"member": "amorphous TaN", "note": "Its record has doubts on 1 of 6 places.", "r²SCAN": 1.9, "PBEsol": 1.78, "RPBE": 1.75}, {"member": "amorphous Ta₄N₅", "note": "Its record has doubts on 2 of 6 places.", "r²SCAN": 1.29, "PBEsol": 1.25, "RPBE": 1.18}]}, {"quantity": "the mean energy at that hop's top, against the guest's element, in eV", "methods_and_checks": ["Plane-wave PAW DFT, on paths that a learned potential proposed, in cells of 100 to 120 atoms that learned potentials quenched. The other methods are single points on them, and PBEsol's and RPBE's are scaled to their own volumes. This missed its check. It rests on three loose measurements of Cu's activation energy, with a mark of 25% on average. The last probably includes the energy of solution, and our mean top over the element is 58% under it. We found no value that we could use for amorphous Ta–N, Ta–Si–N, Ti–Si–N, W–N or a carbide. In 32 scored cases in metallic glasses the same barrier was on average 53% off, and too low in all. So these single hops' barriers and rates shouldn't be taken for those of long-range diffusion. No solution energy was checked. Sites differ, so in nitrides and carbides a case's mean solution energy has a standard error of about 0.24 eV (34% of its typical size), and its mean barrier one of 0.23 eV (18%). In other hosts those are 0.16 eV (26%) and 0.18 eV (16%)."]}]}